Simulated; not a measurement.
{"formula": "SrSe3", "space_group": "P2_1", "property": "effective masses", "method": {"name": "r²SCAN+rVV10 without spin–orbit coupling or phonons, as the bare bands' conductivity masses, averaged over each edge's carriers at 300 K", "program": "The DFT code and BoltzTraP2 26.3.1", "known_error": "In our tests against HSE06 with spin–orbit coupling, r²SCAN's mean masses were 8% off for the electrons of 12 semiconductors and 13% off for the holes of nine, which were mostly too light."}, "notes": ["A carrier's mass is the harmonic mean over directions.", "The distance to the next band is the least at one k-point, among the states within 0.1 eV of the edge.", "Coordinates of k are in the reciprocal axes of the conventional cell.", "The remaining notes are on the crystal's structure and ground state.", "The gap in r²SCAN+rVV10 is typically 20 to 30% too narrow, by our tests."], "values": {"electron_mass_mₑ": 0.46, "electron_masses_by_direction_mₑ": {"at 6° from c": 0.35, "along b": 0.52, "at 6° from the normal to the bc plane": 0.58}, "electron_density_of_states_mass_mₑ": 0.71, "effective_density_of_conduction_states_at_300_K_per_cm3": 1.5e+19, "conduction_bottom_at": "near k = (0.12, 0.01, 0.27)", "distance_to_the_next_conduction_band_eV": 0.58, "hole_mass_mₑ": 1.7, "hole_masses_by_direction_mₑ": {"at 11° from [10−1]": 1.4, "along b": 1.8, "at 20° from the normal to the bc plane": 2.0}, "hole_density_of_states_mass_mₑ": 3.9, "effective_density_of_valence_states_at_300_K_per_cm3": 1.9e+20, "valence_top_at": "near k = (0.52, 0.36, −0.17)", "distance_to_the_next_valence_band_eV": 0.0}, "structure": {"cell": {"a": 5.739, "b": 5.745, "c": 7.279, "beta": 108.02}, "sites": [["Sr", "2a", 0.1733, 0, 0.35], ["Se", "2a", 0.2617, 0.4942, 0.4906], ["Se", "2a", 0.2699, 0.3081, 0.0061], ["Se", "2a", 0.4873, 0.1462, 0.7989]], "relaxed_in": "r²SCAN+rVV10", "starting_structure": "a calculated one from the Alexandria database"}, "ground_state": {"method": "r²SCAN+rVV10", "program": "dft", "energy_above_hull_meV_per_atom": 91, "magnetic_order": "none"}, "notes_on_the_results": {"notes": ["The remaining notes are on the crystal's structure and ground state.", "Another structure of this formula, one built by analogy with a form of BaSe₃, in space group P-42_1m, lies 59 meV per atom below the crystal."]}, "run_times": {"this_property": ["r²SCAN+rVV10 single point with band energies, 5 runs (8 atoms, 40 k-points): from 11 s (bands at 77 k-points) to 16 s (bands at 279 k-points) on 16 vCPUs, summing to 66 s.", "r²SCAN+rVV10 single point with band energies (8 atoms, 40 k-points, bands at 2 k-points): 8 s on 4 vCPUs (AMD EPYC).", "BoltzTraP2, band interpolation and Boltzmann transport (8 atoms, 5 bands, 568 irreducible k-points): 6 s on 4 vCPUs (AMD EPYC).", "Together these used 19 vCPU-minutes."]}}